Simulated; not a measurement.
{"formula": "Ni2VBO6", "space_group": "Pnma", "property": "orbital make-up of the electronic states", "method": {"name": "r²SCAN+U (U = 2.4 eV on Ni and 1 eV on V), with Löwdin's projections of the states", "program": "our DFT code", "known_error": "In our tests on eleven compounds of Cr to Ni, VASP's U, which acts on other orbitals than our DFT code's, gave the d states 1 to 9 points more of the valence edge, in one made the lowest empty state another band's, and moved the d states' centre up by up to 0.4 eV and the anion's p down by up to 0.6 in the five where those were compared, while another choice of orbitals often changes a share by 10 to 60% of itself."}, "notes": ["Our DFT code projects the states on free atoms' orbitals, made orthogonal by Löwdin's method, and our own script averages over energy, so counts and shares are approximate.", "A shell's centre is the mean energy of the middle 80% of its filled states, over all its element's atoms, and its marks are the means around their 10% and 90% points. Its count includes its share of the bonds, so a formally empty shell has one too.", "What a shell has below the lowest energy that is counted, as in the 2s bands of N, O and F, is left out, so its count can be short.", "Energies are from the valence-band top, and states are counted down to −12 eV. A shell may have gaps between its marks, so its centre is a mean and needn't be a level. Weight in a distant band can pull a mark far out, and the centre too.", "The U lowers the filled states of the shell that it acts on and raises the empty ones, so these figures depend on its size.", "The shares of the highest filled and the lowest empty state are means over any states that are degenerate with them. Those within 0.3 eV can differ, since a flatter band nearby can outweigh that state.", "The rest of the states lies in shells that aren't named, such as most elements' outer s, or in no orbital, as between the atoms. Most metals' empty p shells aren't projected on, so their neighbours' counts and shares take in part of that weight.", "The remaining notes are on the crystal's structure and ground state.", "In our tests on oxides of divalent Mn or Ni, the gap in r²SCAN with a U was mostly too narrow, by up to 1.8 eV.", "r²SCAN+U can choose the wrong magnetic order, or give one to a crystal that really has none."], "values": {"filled_shells": {"Ni 3d": {"electrons_per_atom": 8.2, "centre_eV": -2.54, "lower_mark_eV": -5.4, "upper_mark_eV": -0.8}, "V 3d": {"electrons_per_atom": 2.9, "centre_eV": -3.83, "lower_mark_eV": -6.2, "upper_mark_eV": -1.1}, "B 2p": {"electrons_per_atom": 0.9, "centre_eV": -5.61, "lower_mark_eV": -6.9, "upper_mark_eV": -2.7}, "O 2p": {"electrons_per_atom": 4.9, "centre_eV": -3.51, "lower_mark_eV": -6.4, "upper_mark_eV": -0.8}}, "shares_within_0.3_eV_of_the_valence_band_top_percent": {"O 2p": 66, "Ni 3d": 28, "V 3d": 4, "the rest": 2}, "shares_within_0.3_eV_of_the_conduction_band_bottom_percent": {"V 3d": 73, "O 2p": 19, "Ni 3d": 4, "B 2p": 1, "the rest": 3}, "shares_of_the_highest_filled_state_percent": {"O 2p": 71, "Ni 3d": 25, "V 3d": 1, "the rest": 2}, "shares_of_the_lowest_empty_state_percent": {"V 3d": 75, "O 2p": 17, "Ni 3d": 3, "the rest": 4}}, "structure": {"cell": {"a": 9.746, "b": 8.52, "c": 4.401}, "sites": [["Ni", "8d", 0.1347, 0.0708, 0.0165], ["V", "4c", 0.4185, 0.25, 0.0309], ["B", "4c", 0.2283, 0.25, 0.588], ["O", "4c", 0.0786, 0.25, 0.7133], ["O", "4c", 0.228, 0.25, 0.2634], ["O", "8d", 0.0401, 0.5921, 0.7442], ["O", "8d", 0.2039, 0.6159, 0.2417]], "relaxed_in": "r²SCAN+U (U = 2.4 eV on Ni and 1 eV on V)", "starting_structure": "a guess, made by putting other elements into another crystal's structure, and relaxing or resizing it with learned potentials"}, "ground_state": {"method": "r²SCAN+U", "program": "our DFT code", "energy_above_hull_meV_per_atom": 6, "magnetic_order": "antiferromagnetic"}, "run_times": {"this_property": ["Our DFT code, r²SCAN+U single point with density of states (40 atoms, 54 k-points, 546-point k-mesh for the density of states, spin-polarised): 5.7 min on 16 vCPUs (AMD EPYC)."]}}